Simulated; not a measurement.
{"formula": "Ti2VO6", "space_group": "P4_2/mnm", "property": "band gap", "method": {"name": "HSE06, without phonons or spin–orbit coupling", "program": "dft", "known_error": "In our tests on seven magnetic oxides of Ti or V, HSE06's gap was 0.9 to 2.2 eV wider than the measured one."}, "notes": ["Whether the gap is direct is judged in the zone of the magnetic cell, which is twice as large as the crystal's primitive cell and folds its bands.", "Excitations within a partly filled d shell can absorb light far below this gap.", "The remaining notes are on the crystal's structure and ground state.", "r²SCAN+U can choose the wrong magnetic order, or give one to a crystal that really has none.", "A U can give moments to a compound with one d electron that really has none, as it does the metal SrVO₃, and VO₂, whose ions really pair."], "structure": {"cell": {"a": 4.549, "c": 8.903}, "sites": [["Ti", "4e", 0, 0, 0.3308], ["V", "2a", 0, 0, 0], ["O", "4f", 0.2969, 0.2969, 0], ["O", "8j", 0.3043, 0.3043, 0.3332]], "relaxed_in": "r²SCAN+U (U = 1.4 eV on Ti and 1 eV on V)", "starting_structure": "a calculated one from the Alexandria database"}, "values": {"band_gap_eV": 2.79, "gap_type": "indirect", "least_direct_gap_eV": 2.84, "sizes_of_the_largest_moments_within_atomic_spheres_μB": {"V": 0.81}}, "ground_state": {"method": "r²SCAN+U", "program": "dft", "energy_above_hull_meV_per_atom": 19, "band_gap_eV": 1.29, "magnetic_order": "antiferromagnetic"}, "run_times": {"this_property": ["HSE06 single point with band energies (36 atoms, 45 k-points, bands at 8 k-points, spin-polarised): 11 min on 32 vCPUs (AMD EPYC)."]}}